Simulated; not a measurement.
{"formula": "RhBiAs", "space_group": "P2_1/c", "property": "plasma frequency and Fermi velocity", "method": {"name": "r²SCAN", "program": "The DFT code and BoltzTraP2 26.3.1", "known_error": "In our tests on 28 metals, its plasma frequencies missed the measured ones by 13% in the median and were mostly too high, most of all in the magnets Fe and FeSn, at 1.7 and 2.6 times the measured."}, "notes": ["BoltzTraP2 interpolated the bands from 4558 irreducible k-points. The sums over the Fermi surface are at 300 K, without spin–orbit coupling. The plasma frequency is Drude's, unscreened. All electrons are taken to have one mean free path λ, which isn't calculated. Correlations that make electrons heavier are left out."], "caution": "Some of these results are doubtful; see the notes after them.", "structure": {"cell": {"a": 6.537, "b": 6.472, "c": 6.566, "beta": 114.91}, "sites": [["Rh", "4e", 0.2052, 0.0154, 0.2037], ["Bi", "4e", 0.3452, 0.6302, 0.138], ["As", "4e", 0.1488, 0.1403, 0.832]], "relaxed_in": "r²SCAN", "starting_structure": "a calculated one from the Alexandria database"}, "values": {"plasma_frequency_eV": 0.85, "rms_fermi_velocity_1e5_m_per_s": 2.88, "resistivity_times_mean_free_path_1e-16_ohm_m2": 218, "lowest_plasma_frequency_eV": 0.57, "highest_plasma_frequency_eV": 1.0, "resistivity_times_mean_free_path_along_best_axis_1e-16_ohm_m2": 159, "resistivity_times_mean_free_path_along_worst_axis_1e-16_ohm_m2": 471}, "ground_state": {"method": "r²SCAN", "program": "dft", "energy_above_hull_meV_per_atom": 0, "magnetic_order": "none"}, "notes_on_the_results": {"notes": ["The plasma frequency is 1.00 eV along b, 0.92 at 11° from [10−1] and 0.57 at 11° from [101], with a root mean square of 0.85. On their own k-mesh, these sums have 0.070 states per eV and atom at the Fermi level.", "The resistivity times λ is 159 × 10⁻¹⁶ Ω m² along b, 186 at 11° from [10−1] and 471 at 11° from [101], with a harmonic mean of 218.", "In this method it has few carriers, whose number rests on a slight overlap of the bands, so these figures are only rough.", "The remaining notes are on the crystal's structure and ground state.", "The ground state's bands, in r²SCAN, touch or overlap only slightly, and that functional can close a real gap."]}, "run_times": {"this_property": ["r²SCAN single point with band energies, 13 runs (12 atoms, 180 k-points): from 9 s (bands at 100 k-points) to 49 s (bands at 1,139 k-points) on 16 vCPUs (AMD EPYC), summing to 7.0 min.", "BoltzTraP2, band interpolation and Boltzmann transport, 4 runs (12 atoms): from 2 s (5 bands, 100 irreducible k-points) to 17 s (7 bands, 1,694 irreducible k-points) on 4 vCPUs (AMD EPYC), summing to 25 s.", "BoltzTraP2, band interpolation and Boltzmann transport (12 atoms, 7 bands, 4,558 irreducible k-points): 42 s on 32 vCPUs (AMD EPYC).", "Together these used 2.3 vCPU-hours."]}}